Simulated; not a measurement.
{"material": "amorphous Al₅₃Y₄₇ oxide", "nominal_atomic_percent": {"Al": 21.2, "O": 60.0, "Y": 18.8}, "how_its_cells_were_made": "The learned potential PET-MAD-S 1.6 cooled 6 melts of about 100 atoms (starting temperature 3400 to 4000 K) at 75 to 87 K/ps, with its pressure corrected to DFT's, to 45% of their starting temperature, and then to 300 K in a few ps. VASP, in r²SCAN+rVV10 without spin, then relaxed each glass's atoms and volume at 0 K. Springs kept the hot anions from pairing. So fast a quench leaves more disorder than a real glass has, and the composition may really crystallise or unmix.", "cells": 6, "density": {"method": "The volume that VASP's r²SCAN+rVV10 gave after the learned potential's quench.", "known_error": "It was 4% from the measured density (root mean square) in 45 oxide glasses and dense films.", "g_per_cm3": 4.2}, "thermal_conductivity": {"method": "Calculated by the harmonic theory of Allen and Feldman, in r²SCAN+rVV10 without spin, by our plane-wave PAW DFT code. That relaxed each cell's atoms again at its volume, to 0.003 eV/Å, and found its force constants by perturbation theory, at 500 eV and Γ. They were interpolated to 4×4×4 wavevectors, with the long-ranged forces of the Born charges. A mode's diffusivity sums its couplings to the others by the heat flux, and we gave that sum's delta function a Gaussian's standard deviation of 1.2 to 1.3 meV, which is four spacings of the lower half of the modes. The modes have Bose–Einstein statistics, and the structure is frozen at every temperature. Anharmonicity, the long free paths of sound waves, any electrons' heat and a film's interfaces are left out.", "known_error": "It usually reads low, and it failed its check on films. For about 55 bulk oxide glasses at room temperature, it gave a median 0.8 of the measured value, and 0.65 to 1.1 for eight in ten. About a quarter of those were measured as diffusivities, which we multiplied by our own heat capacities. For 19 oxide and nitride films the median was 0.8 too, but that range was 0.5 to 1.6, and it predicted the changes between one laboratory's films no better than assuming none. In–Zn and In–Ga–Zn oxides read 0.45 to 0.75, and no oxide of Hf or Zr could be checked. Other temperatures are nearly unchecked, and the cold values can be much lower still, as Si₃N₄'s was at 100 K.", "numerical_tests": "In tests on three to fourteen oxide cells each, other k-points, a higher cutoff or HSE06 moved the value at 300 K by under 2%. Twice the atoms moved Al₂O₃'s by 2%, and SiO₂'s by −1 ± 8%. VASP's force constants, with our own sum, agreed within 3% in two cells.", "at_300_k_w_per_m_k": 0.966, "its_standard_error_over_the_cells": 0.02, "by_cell_at_300_k_w_per_m_k": {"1": 0.948, "2": 0.999, "3": 0.985, "4": 0.996, "5": 0.894, "6": 0.975}, "thermal_diffusivity_at_300_k_mm2_per_s": 0.412, "by_temperature_w_per_m_k": {"100 K": 0.45, "150 K": 0.647, "200 K": 0.791, "250 K": 0.893, "300 K": 0.966, "400 K": 1.06, "500 K": 1.11, "600 K": 1.14}}, "minimum_thermal_conductivity": {"method": "Cahill and Pohl's formula, for comparison, with the speeds of sound from Voigt's averages of VASP's r²SCAN+rVV10 elastic constants. For those a learned potential proposed how the ions follow a strain.", "known_error": "For about 75 oxides and nitrides, the value at 300 K was a median 1.0 times the measured one, and 0.7 to 1.6 for eight in ten. Such cells' Young's moduli average about a fifth under the measured ones, so the speeds are probably a tenth low.", "longitudinal_and_transverse_speeds_km_per_s": [6.21, 3.42], "at_300_k_w_per_m_k": 1.1, "at_high_temperature_w_per_m_k": 1.3}, "thermodynamics": {"method": "Our harmonic sums over the same r²SCAN+rVV10 modes of our DFT code, at constant volume.", "known_error": "They weren't checked against measurements. They leave out anharmonicity, expansion, the glass transition and the configurational entropy.", "heat_capacity_j_per_g_k": {"100 K": 0.205, "150 K": 0.327, "200 K": 0.425, "250 K": 0.501, "300 K": 0.558, "400 K": 0.634, "500 K": 0.678, "600 K": 0.705}, "vibrational_entropy_at_300_k_j_per_k_and_mole_of_atoms": 17.3, "zero_point_energy_mev_per_atom": 76.1}, "vibrations": {"method": "Our sums over the same harmonic r²SCAN+rVV10 modes and Allen–Feldman diffusivities of our DFT code, with the cells pooled. A participation ratio is 1 where all atoms share a mode's energy equally.", "known_error": "They weren't checked against measurements. In four cells of various glasses, VASP's wavenumbers agreed within about 5 cm⁻¹ (root mean square). So small a cell describes the lowest band poorly, and overstates a localised mode's participation ratio.", "columns": ["per cent of the modes", "their mean diffusivity in mm²/s", "per cent of the conductivity at 300 K", "their mean participation ratio at Γ", "per cent of the infrared intensity at Γ, by the Born charges of every cell"], "by_wavenumber_per_cm": {"0 to 50": [0.9, 1.286, 3.9, 0.11, 0.1], "50 to 100": [4.7, 0.678, 10.6, 0.22, 0.9], "100 to 150": [8.0, 0.548, 14.4, 0.27, 2.1], "150 to 200": [8.5, 0.488, 13.3, 0.34, 3.1], "200 to 250": [8.1, 0.433, 10.9, 0.44, 5.1], "250 to 300": [7.8, 0.374, 8.6, 0.46, 6.4], "300 to 350": [7.9, 0.358, 7.9, 0.45, 7.3], "350 to 400": [7.5, 0.363, 7.1, 0.42, 9.2], "400 to 450": [7.3, 0.361, 6.4, 0.4, 9.6], "450 to 500": [6.3, 0.347, 4.9, 0.39, 7.4], "500 to 550": [5.4, 0.317, 3.5, 0.35, 7.4], "550 to 600": [4.5, 0.279, 2.3, 0.31, 5.8], "600 to 650": [4.1, 0.237, 1.7, 0.3, 5.3], "650 to 700": [4.0, 0.207, 1.3, 0.23, 7.0], "700 to 750": [4.0, 0.206, 1.1, 0.21, 7.1], "750 to 800": [4.1, 0.198, 1.0, 0.19, 6.5], "800 to 850": [3.6, 0.206, 0.8, 0.16, 5.2], "850 to 900": [2.3, 0.214, 0.5, 0.1, 3.4], "900 to 950": [0.7, 0.119, 0.1, 0.05, 0.7], "950 to 1000": [0.2, 0.027, 0.0, 0.02, 0.3]}}, "dielectric_response": {"method": "Perturbation theory in r²SCAN+rVV10 by our DFT code, on a shifted 2×2×2 mesh, with the ions' part from the harmonic modes at Γ. One soft mode can dominate that part in a cell, so these are medians over every cell.", "known_error": "These weren't themselves checked against measurements. In 356 oxide cells both constants were a median 2% above those of a method in VASP, whose static constant erred by about 25% against measured oxides. That one was 1.6 to 1.8 times too high for five of nine films with much La or Zr, and only 0.4 to 0.6 of the four highest measured constants, those of Nb₂O₅, SrTa₂O₆, LaLuO₃ and a bismuth borate.", "electronic_dielectric_constant": 3.33, "static_dielectric_constant": 13.2, "mean_born_charges_e": {"Al": 2.71, "O": -2.09, "Y": 3.63}}, "run_times": ["r²SCAN+rVV10 relaxation, perturbation theory with a field and Allen–Feldman sums in our DFT code, 6 runs (100 atoms): 290 to 636 s each on 16 vCPUs (AMD EPYC)."]}